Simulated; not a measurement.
{"formula": "Sc6TiRh5", "space_group": "Cmmm", "property": "plasma frequency and Fermi velocity", "method": {"name": "r²SCAN", "program": "The DFT code and BoltzTraP2 26.3.1", "known_error": "In our tests on 28 metals, its plasma frequencies missed the measured ones by 13% in the median and were mostly too high, most of all in the magnets Fe and FeSn, at 1.7 and 2.6 times the measured."}, "notes": ["BoltzTraP2 interpolated the bands from 4445 irreducible k-points. The sums over the Fermi surface are at 300 K, without spin–orbit coupling. The plasma frequency is Drude's, unscreened. All electrons are taken to have one mean free path λ, which isn't calculated. Correlations that make electrons heavier are left out.", "These are the figures of the magnetic order that is given, and can change much with that order.", "The remaining notes are on the crystal's structure and ground state.", "r²SCAN can give a metal moments that are too large, or that the real one lacks, and can choose the wrong order."], "structure": {"cell": {"a": 4.546, "b": 13.682, "c": 6.605}, "sites": [["Sc", "4k", 0, 0, 0.2633], ["Sc", "8n", 0, 0.33, 0.2536], ["Ti", "2b", 0.5, 0, 0], ["Rh", "2c", 0.5, 0, 0.5], ["Rh", "4i", 0, 0.1618, 0], ["Rh", "4j", 0, 0.1685, 0.5]], "relaxed_in": "r²SCAN", "starting_structure": "a calculated one from the Alexandria database"}, "values": {"plasma_frequency_eV": 2.99, "rms_fermi_velocity_1e5_m_per_s": 3.91, "resistivity_times_mean_free_path_1e-16_ohm_m2": 23.2, "lowest_plasma_frequency_eV": 2.7, "highest_plasma_frequency_eV": 3.17, "resistivity_times_mean_free_path_along_best_axis_1e-16_ohm_m2": 20.7, "resistivity_times_mean_free_path_along_worst_axis_1e-16_ohm_m2": 28.7}, "ground_state": {"method": "r²SCAN", "program": "dft", "energy_above_hull_meV_per_atom": 66, "magnetic_order": "antiferromagnetic"}, "notes_on_the_results": {"notes": ["The plasma frequency is 3.17 eV along c, 3.07 along a and 2.70 along b, with a root mean square of 2.99. On their own k-mesh, these sums have 0.38 states per eV and atom at the Fermi level.", "The resistivity times λ is 20.7 × 10⁻¹⁶ Ω m² along c, 21.8 along a and 28.7 along b, with a harmonic mean of 23.2."]}, "run_times": {"this_property": ["r²SCAN single point with band energies, 37 runs (24 atoms, 216 k-points, spin-polarised): from 41 s (bands at 38 k-points) to 4.0 min (bands at 255 k-points) on 16 vCPUs, summing to 83 min.", "BoltzTraP2, band interpolation and Boltzmann transport, 5 runs (24 atoms): from 5 s (24 bands, 38 irreducible k-points) to 22 s (26 bands, 1,530 irreducible k-points) on 4 vCPUs (AMD EPYC), summing to 46 s.", "BoltzTraP2, band interpolation and Boltzmann transport (24 atoms, 26 bands, 4,445 irreducible k-points): 75 s on 32 vCPUs (Intel Xeon).", "Together these used 23 vCPU-hours."]}}